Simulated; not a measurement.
{"formula": "LiMnC", "space_group": "Fddd", "property": "band gap", "method": {"name": "HSE06, without phonons or spin–orbit coupling", "program": "dft", "known_error": "In our tests HSE06 closed several narrow gaps, of up to 0.3 eV, and an optical one of 0.75 eV. A zero can also be false where the real crystal has a lower symmetry."}, "notes": ["The remaining notes are on the crystal's structure and ground state.", "r²SCAN can give a metal moments that are too large, or that the real one lacks, and can choose the wrong order."], "caution": "The crystal's structure or ground state is in some doubt; see the notes after the results.", "values": {"band_gap_eV": 0.0}, "structure": {"origin_choice": 2, "cell": {"a": 6.136, "b": 8.216, "c": 9.584}, "sites": [["Li", "16c", 0, 0, 0], ["Mn", "16g", 0.125, 0.125, 0.4925], ["C", "16f", 0.125, 0.4392, 0.125]], "relaxed_in": "r²SCAN", "starting_structure": "a calculated one, made by putting other elements into a structure from the Materials Project or the Crystallography Open Database and relaxing it with the learned potential PET-OMat"}, "ground_state": {"method": "r²SCAN", "program": "dft", "energy_above_hull_meV_per_atom": 68, "band_gap_eV": 0.0, "magnetic_order": "antiferromagnetic"}, "notes_on_the_results": {"notes": ["The remaining notes are on the crystal's structure and ground state.", "Another structure of this formula, one from Alexandria in space group Pbcm, lies 9 meV per atom below the crystal."]}, "run_times": {"this_property": ["HSE06 single point with band energies (12 atoms, 189 k-points, bands at 10 k-points, spin-polarised): 2.4 min on 16 vCPUs (Intel Xeon).", "HSE06 single point (12 atoms, 189 k-points, spin-polarised): 2.1 min on 16 vCPUs (Intel Xeon).", "Together these used 72 vCPU-minutes."]}}